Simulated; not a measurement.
{"title": "Ga(CH₃)₃(g) → Ga(CH₃)₂* + CH₃*, at the two atoms of one dimer (bare Ga and bare As) on GaAs(001)-c(4×4)α", "sort": "dissociative adsorption", "process": "epitaxy on GaAs from the vapour, or its doping, pretreatment or contamination", "equation": "Ga(CH₃)₃(g) → Ga(CH₃)₂* + CH₃*", "surface": "GaAs(001)-c(4×4)α: blocks of three Ga–As dimers on a whole layer of As. It is clean. The site is the two atoms of one dimer (Ga and As), which are bare. That dimer is the middle one of its block. In the equation, * marks a group on the surface.", "molecules": ["trimethylgallium"], "series": [{"series": "dissociative adsorption, as the face changes (reaction: Ga(CH₃)₃(g) → Ga(CH₃)₂* + CH₃*; crystal: GaAs; cover of the other sites: none)", "what_changes": "the face", "here": "(001)-c(4×4)α, at the two atoms of one dimer (bare Ga and bare As)"}, {"series": "dissociative adsorption, as the reaction changes (crystal: GaAs; face: (001)-c(4×4)α; cover of the other sites: none; at the two atoms of one dimer (bare Ga and bare As))", "what_changes": "the reaction", "here": "Ga(CH₃)₃(g) → Ga(CH₃)₂* + CH₃*"}], "method": {"slab": "The slab has 8 atomic layers, and was built at the bulk's r²SCAN+rVV10 lattice constants. Its lowest two layers are held, as is the underside's ending of H on three dangling bonds in four. The top's reconstruction and cover were chosen, and weren't tested against others. For this record DFT relaxed all but the 28 held atoms of the slab's 74 (Ga₂₇As₃₅H₁₂), in a periodic cell of 11.30 by 11.30 Å at 90° (1.28 nm²) that is 27.5 Å high.", "dft": "Plane-wave PAW DFT in our DFT code, with a cutoff of 510 eV (around which the plane waves fade out), a 2×2 mesh of k-points shifted from Γ by 0.5 and 0.5 of a step, Gaussian smearing of 0.02 eV and a dipole correction. Each gas is one molecule in a box, at the same cutoff. Structures were converged on r²SCAN+rVV10's own forces, to 0.03 eV/Å unless a doubt says otherwise, by our optimiser, in which a learned potential only chooses the next point. Each energy is then a single point with a search for lower electronic states, magnetic ones included. The values in HSE06-D3(BJ), rev-vdW-DF2 and RPBE are such single points on r²SCAN+rVV10's structures, and not those methods' own minima or saddles. RPBE has no dispersion term, so can put a state that dispersion binds, as it does a large adsorbed molecule, far too high.", "search": "Paths were searched with the potential PET-MAD (PET-MAD-S 1.6, learned from r²SCAN without spin), with D3(BJ) added. From 2 choices of reacting atoms it relaxed 80 poses with the bonds half made, tried to climb from 16 of them to saddles, and drove the bonds from 10 other starts, and found 7 paths, repeats included. The choices were of these sorts: Ga(CH₃)₂ goes to the Ga atom and CH₃ to the As atom; Ga(CH₃)₂ goes to the As atom and CH₃ to the Ga atom. One of the lowest paths was then tried in DFT. A lower path, or another reaction altogether, may exist. Any barrier between the gas and the path's start wasn't searched for in DFT.", "zero_point_terms": "They are harmonic, from the vibrations of 19 atoms at and around the reacting bonds, with all the others held. Each is for r²SCAN+rVV10's own states, and needn't suit a method whose value is between others."}, "known_errors": ["This sort of step missed our check against measurements. Against 3 measured activation energies of hydrides' and HCl's sticking on Si(001) and Ge(001), with zero-point terms added and the lowest of our mechanisms for each, r²SCAN+rVV10 was off by 0.33 eV on average (98% of their mean size), and too low in each. On the same structures the error was 0.26 eV (77%) in HSE06-D3(BJ), 0.21 eV (62%) in rev-vdW-DF2, 0.19 eV (57%) in RPBE. An apparent activation energy of sticking is only a rough measure of the saddle's energy from the gas.", "In 94 random steps of this kind, a second search with two to four times the tries found a path more than 0.1 eV lower, or one with no barrier, in 6, where barriers averaged 1.0 eV. Six slower ones hadn't ended, and neither search can find a mechanism that wasn't among its routes.", "On our structures, mostly of non-metals, VASP's single points repeated 133 of r²SCAN+rVV10's barriers to 0.008 eV on average (1% of their mean size), and 159 reaction energies to 0.012 eV (1%). A finer k-mesh moved such values by under 0.01 eV on average (under 1%), and by 0.17 eV at most.", "Energies are electronic ones, extrapolated to no smearing, with no zero-point, thermal or entropy terms and no spin–orbit coupling. They hold for this slab and coverage, and the slab's size wasn't varied for this case."], "reacting_bonds": {"site_and_mechanism": "Ga(CH₃)₂ goes to the As atom and CH₃ to the Ga atom", "bonds_to_form": ["Ga75–As6", "C76–Ga4"], "bonds_to_break": ["Ga75–C76"]}, "outcome": "No barrier was found along this path. DFT followed it downhill to the reacted state. It starts 0.30 eV below the reactants apart, with the gas's nearest atom 3.3 Å from one of the surface's. The gas can also stay whole, as the adsorbed complex, and the barrier from that is unknown.", "values": [{"quantity": "barrier from the path's start to its end", "definition": "No saddle was found, in r²SCAN+rVV10. The other methods didn't test that.", "eV": {"r²SCAN+rVV10": 0.0}}, {"quantity": "adsorption energy", "definition": "The energy of the adsorbed complex less that of the reactants apart. It's negative where the gas binds, before it reacts. Only places near the reacting sites were searched.", "eV": {"r²SCAN+rVV10": -0.55, "HSE06-D3(BJ)": -0.71, "rev-vdW-DF2": -0.47, "RPBE": 0.16}, "agreement": "The slab's 3 methods with dispersion agree on the sign, and span 0.24 eV, or 44% of r²SCAN+rVV10's value. RPBE, without dispersion, has the opposite sign to r²SCAN+rVV10.", "zero_point_term_to_add_eV": {"r²SCAN+rVV10": 0.04}}, {"quantity": "reaction energy", "definition": "The energy of the path's end less that of the reactants apart. It's negative where the step releases energy. The product is the minimum in which this path ends, and may not be the lowest.", "eV": {"r²SCAN+rVV10": -1.38, "HSE06-D3(BJ)": -1.59, "rev-vdW-DF2": -1.14, "RPBE": -0.35}, "agreement": "The slab's 3 methods with dispersion agree on the sign, and span 0.45 eV, or 33% of r²SCAN+rVV10's value. RPBE, without dispersion, has the same sign as r²SCAN+rVV10.", "zero_point_term_to_add_eV": {"r²SCAN+rVV10": 0.07}}], "states": {"about": "All of these are r²SCAN+rVV10's, unless a key names another method. An atom's number is its place in the cell, and a bonded neighbour is any atom within about 1.3 times the sum of the covalent radii, which at a saddle can be a mere contact. Energies count from the surface before the step, with any arriving gas far away. Bader's charges are left out where their basins were doubtful, and on a slab with covalent bonds between like atoms, where their signs can mislead. Löwdin's are on another scale, and are too positive by the electrons that their orbitals miss, as their mean shows. A slab's gap and edges are those of the whole thin slab at its k-points, surface states and underside included, so they aren't the material's own. Those points omit Γ, so they can overstate even the slab's gap, and serve only to compare states. Where a molecule has no bound empty level, its LUMO is a state of its box. The dipole is the whole cell's, and is positive where its positive end is on top.", "in_order": [{"state": "the surface before the step", "is": "a minimum", "bonded_neighbours_Å": {"Ga4": "As10 2.40, As11 2.40, As6 2.47", "As6": "Ga4 2.47, As12 2.50, As14 2.51"}, "loewdin_charges_e": {"Ga4": 0.25, "As6": 0.02, "mean of all atoms": 0.03}, "gap_eV": {"r²SCAN+rVV10": 1.15, "HSE06-D3(BJ)": 1.59}, "band_edges_from_the_vacuum_eV": {"r²SCAN+rVV10": {"highest_filled": -4.95, "lowest_empty": -3.79}, "HSE06-D3(BJ)": {"highest_filled": -5.14, "lowest_empty": -3.54}}, "dipole_e_Å": -0.17}, {"state": "the arriving gas", "is": "a molecule of GaC₃H₉", "lengths_Å": {"Ga75–C76": 1.96}, "bonded_neighbours_Å": {"Ga75": "C80 1.96, C76 1.96, C84 1.96", "C76": "H78 1.09, H79 1.09, H77 1.09, Ga75 1.96"}, "loewdin_charges_e": {"Ga75": 0.96, "C76": -0.8, "mean of all atoms": 0.03}, "homo_lumo_gap_eV": {"r²SCAN+rVV10": 5.45, "HSE06-D3(BJ)": 6.18}}, {"state": "the adsorbed complex", "is": "a minimum off the path, the lowest that was found with the gas whole, which may lie at another site", "energy_eV": -0.55, "lengths_Å": {"Ga75–C76": 1.97, "Ga75–As6": 2.76, "C84–As6": 3.41}, "bonded_neighbours_Å": {"As6": "Ga4 2.47, Ga75 2.76, As12 2.49, As14 2.50", "Ga75": "C80 1.97, C76 1.97, C84 1.98, As6 2.76", "C76": "H78 1.09, H79 1.09, H77 1.09, Ga75 1.97", "C84": "H87 1.09, H85 1.09, H86 1.09, Ga75 1.98"}, "loewdin_charges_e": {"As6": 0.11, "Ga75": 0.74, "C76": -0.78, "C84": -0.77, "mean of all atoms": 0.03}, "gap_eV": {"r²SCAN+rVV10": 1.13, "HSE06-D3(BJ)": 1.58}, "dipole_e_Å": -0.34}, {"state": "the path's start", "is": "no minimum, but the point from which DFT's free relaxation began, as the potential's search placed it", "energy_eV": -0.3, "lengths_Å": {"Ga75–As6": 4.0, "C76–Ga4": 3.62, "Ga75–C76": 1.97}}, {"state": "the path's end", "is": "a minimum", "energy_eV": -1.38, "lengths_Å": {"Ga75–As6": 2.48, "C76–Ga4": 1.96, "Ga75–C76": 4.97}, "bonded_neighbours_Å": {"Ga4": "C76 1.96, As11 2.46, As10 2.46, As6 2.67", "As6": "Ga75 2.48, Ga4 2.67, As12 2.48, As14 2.48", "Ga75": "C80 1.94, C84 1.94, As6 2.48", "C76": "H79 1.09, H77 1.09, H78 1.09, Ga4 1.96"}, "loewdin_charges_e": {"Ga4": 0.36, "As6": 0.02, "Ga75": 0.74, "C76": -0.74, "mean of all atoms": 0.03}, "gap_eV": {"r²SCAN+rVV10": 1.07, "HSE06-D3(BJ)": 1.52}, "dipole_e_Å": 0.24}]}, "structures": {"about": "Positions in Å of the reacting groups and the atoms that hold them, with the vacuum along +z. The slab is periodic in its plane, so two bonded atoms may be printed a cell apart. The minima and saddles are r²SCAN+rVV10's.", "the path's start": "Ga4 6.48 6.48 16.23; As6 8.18 8.19 16.82; As10 7.13 4.30 15.47; As11 4.30 7.13 15.48; As12 9.85 7.09 15.29; As14 7.09 9.85 15.29; Ga75 6.69 6.95 20.32; C76 5.63 5.46 19.59; H77 5.20 4.97 20.48; H78 4.79 5.76 18.97; H79 6.22 4.70 19.07; C80 5.83 8.68 20.62; H81 5.49 8.71 21.67; H82 6.51 9.52 20.49; H83 4.94 8.83 20.00; C84 8.50 6.57 20.98; H85 8.43 5.86 21.80; H86 9.11 6.10 20.21; H87 9.01 7.46 21.34", "the path's end": "Ga4 6.26 6.26 16.80; As6 8.15 8.15 16.60; As10 7.11 4.39 15.45; As11 4.39 7.11 15.45; As12 9.90 7.07 15.21; As14 7.07 9.89 15.21; Ga75 9.52 9.49 18.17; C76 6.00 6.03 18.73; H77 5.66 6.97 19.17; H78 5.25 5.26 18.90; H79 6.93 5.72 19.20; C80 8.68 11.13 18.80; H81 8.07 10.89 19.67; H82 9.46 11.83 19.10; H83 8.04 11.58 18.05; C84 11.16 8.64 18.78; H85 10.92 7.96 19.60; H86 11.64 8.07 17.99; H87 11.84 9.41 19.15"}, "run_times": ["relaxations with the learned potential PET-MAD and D3(BJ) (74 atoms): 33 s on 8 vCPUs (Intel Xeon).", "search for the step's paths with the learned potential PET-MAD and D3(BJ) (87 atoms): 1,522 s on 16 vCPUs (AMD EPYC).", "r²SCAN+rVV10 relaxation in our DFT code, with the learned potential PET-MAD choosing the steps, 2 runs (74 to 87 atoms): 62 to 207 s each on 16 vCPUs (AMD EPYC, Intel Xeon).", "r²SCAN+rVV10 single point in our DFT code, with a search for lower electronic states, 4 runs (74 to 87 atoms): 177 to 370 s each on 16 vCPUs (AMD EPYC, Intel Xeon).", "r²SCAN+rVV10 relaxation of a molecule in our DFT code, with the learned potential PET-MAD choosing the steps (13 atoms): 19 s on 8 vCPUs (AMD EPYC).", "r²SCAN+rVV10 single point of a molecule in our DFT code, with a search for lower electronic states (13 atoms): 30 s on 8 vCPUs (AMD EPYC).", "r²SCAN+rVV10 search for saddles and their ends in our DFT code, with the learned potential PET-MAD choosing the steps (87 atoms): 682 s on 16 vCPUs (AMD EPYC).", "rev-vdW-DF2 single point of a molecule in our DFT code, with a search for lower electronic states (13 atoms): 15 s on 8 vCPUs (AMD EPYC).", "RPBE single point of a molecule in our DFT code, with a search for lower electronic states (13 atoms): 14 s on 8 vCPUs (AMD EPYC).", "HSE06-D3(BJ) single point of a molecule in our DFT code, with a search for lower electronic states (13 atoms): 25 s on 8 vCPUs (AMD EPYC).", "rev-vdW-DF2 single point in our DFT code, with a search for lower electronic states (74 atoms): 117 s on 16 vCPUs (AMD EPYC).", "RPBE single point in our DFT code, with a search for lower electronic states (74 atoms): 122 s on 16 vCPUs (AMD EPYC).", "HSE06-D3(BJ) single point in our DFT code, with a search for lower electronic states (74 atoms): 1,035 s on 16 vCPUs (Intel Xeon).", "rev-vdW-DF2 single points on 2 structures in our DFT code, with a search for lower electronic states (87 atoms): 369 s on 16 vCPUs (Intel Xeon).", "RPBE single points on 2 structures in our DFT code, with a search for lower electronic states (87 atoms): 626 s on 16 vCPUs (Intel Xeon).", "HSE06-D3(BJ) single points on 2 structures in our DFT code, with a search for lower electronic states (87 atoms): 50 s on one H100.", "r²SCAN+rVV10 force constants by finite differences in our DFT code, 3 runs (74 to 87 atoms): 551 to 3,904 s each on 16 vCPUs (AMD EPYC, Intel Xeon).", "r²SCAN+rVV10 force constants by finite differences in our DFT code (13 atoms): 217 s on 8 vCPUs (AMD EPYC)."]}